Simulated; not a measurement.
{"formula": "Ca5Ge4", "space_group": "C2/m", "property": "plasma frequency and Fermi velocity", "method": {"name": "r²SCAN", "program": "The DFT code and BoltzTraP2 26.3.1", "known_error": "In our tests on 28 metals, its plasma frequencies missed the measured ones by 13% in the median and were mostly too high, most of all in the magnets Fe and FeSn, at 1.7 and 2.6 times the measured."}, "notes": ["BoltzTraP2 interpolated the bands from 257 irreducible k-points. The sums over the Fermi surface are at 300 K, without spin–orbit coupling. The plasma frequency is Drude's, unscreened. All electrons are taken to have one mean free path λ, which isn't calculated. Correlations that make electrons heavier are left out."], "structure": {"cell": {"a": 10.749, "b": 4.591, "c": 10.063, "beta": 111.37}, "sites": [["Ca", "2a", 0, 0, 0], ["Ca", "4i", 0.0989, 0, 0.3946], ["Ca", "4i", 0.241, 0, 0.8228], ["Ge", "4i", 0.3867, 0, 0.3901], ["Ge", "4i", 0.4519, 0, 0.1676]], "relaxed_in": "r²SCAN", "starting_structure": "a calculated one from the Alexandria database"}, "values": {"plasma_frequency_eV": 1.81, "rms_fermi_velocity_1e5_m_per_s": 3.58, "resistivity_times_mean_free_path_1e-16_ohm_m2": 58.8, "lowest_plasma_frequency_eV": 1.03, "highest_plasma_frequency_eV": 2.37, "resistivity_times_mean_free_path_along_best_axis_1e-16_ohm_m2": 37.0, "resistivity_times_mean_free_path_along_worst_axis_1e-16_ohm_m2": 152}, "ground_state": {"method": "r²SCAN", "program": "dft", "energy_above_hull_meV_per_atom": 30, "magnetic_order": "none"}, "notes_on_the_results": {"notes": ["The plasma frequency is 2.37 eV along b, 1.77 at 7° from a and 1.03 at 7° from the normal to the ab plane, with a root mean square of 1.81. On their own k-mesh, these sums have 0.25 states per eV and atom at the Fermi level.", "The resistivity times λ is 37.0 × 10⁻¹⁶ Ω m² along b, 57.4 at 6° from a and 152 at 6° from the normal to the ab plane, with a harmonic mean of 58.8."]}, "run_times": {"this_property": ["r²SCAN single point with band energies, 3 runs (9 atoms, 240 k-points): from 7 s (bands at 94 k-points) to 21 s (bands at 320 k-points) on 16 vCPUs (AMD EPYC), summing to 47 s.", "BoltzTraP2, band interpolation and Boltzmann transport, 2 runs (9 atoms, 3 bands): 2 s (94 irreducible k-points) and 2 s (257 irreducible k-points) on 4 vCPUs (Intel Xeon).", "Together these used 13 vCPU-minutes."]}}